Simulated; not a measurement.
{"formula": "FeSiO3", "space_group": "P2_1/c", "property": "magnetic ordering temperature, exchange couplings and magnons", "method": {"name": "r²SCAN+U (U = 2.5 eV on Fe) fit to collinear orders' energies, with a classical Monte Carlo", "program": "The DFT code and UppASD 6.0.2", "known_error": "On oxides and fluorides with a U it was mostly too low, and came within a quarter of the measured ordering temperature for 7 of 9 in our first test but only 1 of 11 in a second, where it gave 0.1 to 2 times the measured one, and it was far too high for a ferromagnetic iodide."}, "notes": ["The couplings are from the energies of collinear orders, with the relaxed crystal held. 24 runs were made, in cells of up to 80 atoms. The k-meshes have 12 to 24 points.", "The magnons are from linear spin-wave theory without anisotropy.", "The Curie–Weiss temperature is much rougher than an ordering temperature, and can have the wrong sign where couplings compete.", "A coupling's neighbours are the number of such pairs that an atom of its first site has, on average.", "With the same couplings, quantum spins S would have mean-field and Curie–Weiss temperatures (S + 1)/S times as large as these classical ones.", "With a U the couplings and magnons may still be too strong. Classical spins order too low, which can hide that in the temperature.", "An element's sites are numbered as they come in the structure.", "The remaining notes are on the crystal's structure and ground state.", "The measured crystal that matches it was made under high pressure, and may be only metastable at normal pressure.", "In our tests on oxides, the gap in r²SCAN with a U missed measured ones by 0.5 eV on average, and was about as often too wide as too narrow.", "r²SCAN+U can choose the wrong magnetic order, or give one to a crystal that really has none."], "caution": "Some of these results are doubtful; see the notes after them.", "structure": {"cell": {"a": 9.491, "b": 9.099, "c": 5.251, "beta": 103.27}, "sites": [["Fe", "4e", 0.257, 0.0125, 0.0303], ["Fe", "4e", 0.25, 0.6546, 0.0249], ["Si", "4e", 0.0469, 0.1612, 0.2531], ["Si", "4e", 0.4474, 0.1665, 0.69], ["O", "4e", 0.1058, 0.2318, 0.0068], ["O", "4e", 0.1282, 0.0051, 0.2904], ["O", "4e", 0.1276, 0.6587, 0.3125], ["O", "4e", 0.3682, 0.0197, 0.7529], ["O", "4e", 0.3769, 0.6659, 0.7344], ["O", "4e", 0.3956, 0.203, 0.3721]], "relaxed_in": "r²SCAN+U (U = 2.5 eV on Fe)", "starting_structure": "a measured one from the Crystallography Open Database"}, "values": {"neel_temperature_K": 23, "mean_field_temperature_K": 50, "curie_weiss_temperature_K": 34, "model_keeps_the_order": true, "magnon_bandwidth_meV": 12, "fastest_magnon_speed_km_per_s": 0.52, "slowest_magnon_speed_km_per_s": 0.41, "mean_spins_with_what_they_induce_μB": {"Fe1": 4.0, "Fe2": 4.0}, "chief_couplings": [{"pair": "Fe1–Fe2", "distance_Å": 3.02, "neighbours": 1, "spins": "parallel", "J_meV": -0.21}, {"pair": "Fe1–Fe2", "distance_Å": 3.05, "neighbours": 1, "spins": "parallel", "J_meV": 4.8}, {"pair": "Fe1–Fe2", "distance_Å": 3.26, "neighbours": 1, "spins": "parallel", "J_meV": 1.56}, {"pair": "Fe1–Fe2", "distance_Å": 5.64, "neighbours": 1, "spins": "opposed", "J_meV": -0.43}, {"pair": "Fe1–Fe2", "distance_Å": 5.64, "neighbours": 1, "spins": "opposed", "J_meV": -0.29}, {"pair": "Fe2–Fe2", "distance_Å": 3.15, "neighbours": 2, "spins": "parallel", "J_meV": 4.05}, {"pair": "Fe2–Fe2", "distance_Å": 5.47, "neighbours": 1, "spins": "opposed", "J_meV": -0.53}, {"pair": "Fe2–Fe2", "distance_Å": 5.57, "neighbours": 1, "spins": "opposed", "J_meV": -0.58}]}, "measured": ["Measured on Fe2Si2O6 (orthoferrosilite, Pbca): Curie-Weiss temperature 27.4 K.", "Measured on FeSiO3 (orthopyroxene, Pbca): Néel temperature 37 K (Mössbauer spectroscopy).", "Measured on FeSiO3 (orthopyroxene, Pbca): Néel temperature 38 K.", "Measured on Fe2Si2O6 (orthoferrosilite, Pbca): Néel temperature 38 K (synthetic, approximate)."], "ground_state": {"method": "r²SCAN+U", "program": "dft", "energy_above_hull_meV_per_atom": 0, "magnetic_order": "antiferromagnetic"}, "notes_on_the_results": {"notes": ["They are fitted to E = −Σ J e·e over pairs of unit vectors, so a positive J favours parallel spins. There are 16 couplings, out to 5.6 Å, which take in those of longer bonds. Of the couplings, 8 are too small to tell from none, and taken as none. The fit misses the energies by 0.16 meV per spin, where those energies span 9.9 meV per spin. With only 7 of the couplings it misses by 0.38, so the others may be standing in for something else, and the results are rough.", "All of one atom's couplings add up to: Fe1 +6.88, Fe2 +16.1 meV. In such a sum each counts as positive where it favours this order. In the model, parallel spins lie 1.3 meV per spin above this order, with the structure held.", "In the model this order is stable against every small turn, so no spiral, canting or other order lies lower."]}, "run_times": {"this_property": ["r²SCAN+U single point, 24 runs (spin-polarised): from 16 s (40 atoms, 24 k-points) to 1.7 min (80 atoms, 18 k-points) on 16 vCPUs (AMD EPYC), summing to 14 min.", "UppASD, classical Heisenberg Monte Carlo temperature scan with the model's ground state and spin waves (8 spins and 28 couplings per cell, supercells of some thousands of spins): 20 s on 16 vCPUs (AMD EPYC).", "Together these used 3.8 vCPU-hours."]}}